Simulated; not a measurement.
{"formula": "Ti3Au2Al", "space_group": "P4/mmm", "property": "Bader charges", "method": {"name": "r²SCAN, with Bader's analysis of the density", "program": "our DFT code", "known_error": "In our tests on over 100 crystals, our DFT code's and VASP's mean charges of an element differed by 0.01 e in the median, and by about 0.3 e at most, in perchlorates, where our DFT code's match a calculation with all the electrons."}, "notes": ["Sites are numbered by element in the order of the structure's list, and are given only where an element's atoms differ by 0.05 e or more.", "A Bader charge is not an oxidation state: in a salt it's usually smaller, and in an alloy it also counts how the atoms share the space.", "Our own script averages the atoms' charges, and gives any maximum of the density on a bond between two like atoms of a non-metal or metalloid to those atoms.", "Electrons between the atoms, as in an electride, count as an atom's unless the density has a maximum there.", "The values leave out spin–orbit coupling.", "The remaining notes are on the crystal's structure and ground state.", "r²SCAN can give a metal moments that are too large, or that the real one lacks, and can choose the wrong order."], "values": {"mean_charges_e": {"Ti": 1.15, "Au": -1.3, "Al": -0.84}, "charges_of_unlike_sites_e": {"Ti1": 1.31, "Ti2": 1.06}, "mean_basin_volumes_Å3": {"Ti": 11.7, "Au": 22.5, "Al": 19.9}}, "structure": {"cell": {"a": 2.891, "c": 11.965}, "sites": [["Ti", "1a", 0, 0, 0], ["Ti", "2g", 0, 0, 0.3352], ["Au", "2h", 0.5, 0.5, 0.1672], ["Al", "1d", 0.5, 0.5, 0.5]], "relaxed_in": "r²SCAN", "starting_structure": "a calculated one from the Alexandria database"}, "ground_state": {"method": "r²SCAN", "program": "our DFT code", "energy_above_hull_meV_per_atom": 64, "magnetic_order": "ferrimagnetic"}, "run_times": {"this_property": ["Our DFT code, r²SCAN single point with Bader charges (6 atoms, 864 k-points, spin-polarised): 97 s on 4 vCPUs (Intel Xeon)."]}}